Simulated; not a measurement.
{"formula": "Cs3Rb3Bi2", "space_group": "P3m1", "property": "effective masses", "method": {"name": "r²SCAN+rVV10 without spin–orbit coupling or phonons, as the bare bands' conductivity masses, averaged over each edge's carriers at 300 K", "program": "The DFT code and BoltzTraP2 26.3.1", "known_error": "In our tests on two lead chalcogenides, of whose gaps spin–orbit coupling takes much, masses without it were about four times the measured ones or more."}, "notes": ["A carrier's mass is the harmonic mean over directions.", "The distance to the next band is the least at one k-point, among the states within 0.1 eV of the edge.", "The remaining notes are on the crystal's structure and ground state.", "Without spin–orbit coupling, the gap in r²SCAN+rVV10 of a compound of Pb, Bi or Po can be far wider than the real one, as it is in PbTe and Bi₂Te₃.", "With spin–orbit coupling a gap in r²SCAN+rVV10 is usually too narrow, so it needn't be nearer the real one than the gap without."], "caution": "Some of these results are doubtful; see the notes after them.", "structure": {"cell": {"a": 6.455, "c": 11.768}, "sites": [["Cs", "1a", 0, 0, 0], ["Cs", "1a", 0, 0, 0.3309], ["Cs", "1b", "1/3", "2/3", 0.5002], ["Rb", "1b", "1/3", "2/3", 0.8335], ["Rb", "1c", "2/3", "1/3", 0.156], ["Rb", "1c", "2/3", "1/3", 0.6706], ["Bi", "1a", 0, 0, 0.6688], ["Bi", "1b", "1/3", "2/3", 0.1615]], "relaxed_in": "r²SCAN+rVV10", "starting_structure": "a calculated one from the Open Quantum Materials Database"}, "values": {"electron_mass_mₑ": 0.15, "electron_masses_by_direction_mₑ": {"in the ab plane": 0.17, "along c": 0.13}, "electron_density_of_states_mass_mₑ": 0.14, "effective_density_of_conduction_states_at_300_K_per_cm3": 1.4e+18, "conduction_bottom_at": "Γ", "distance_to_the_next_conduction_band_eV": 1.85, "hole_mass_mₑ": 1.9, "hole_masses_by_direction_mₑ": {"in the ab plane": 1.7, "along c": 2.6}, "hole_density_of_states_mass_mₑ": 3.7, "effective_density_of_valence_states_at_300_K_per_cm3": 1.8e+20, "valence_top_at": "M", "distance_to_the_next_valence_band_eV": 0.04}, "ground_state": {"method": "r²SCAN+rVV10", "program": "dft", "energy_above_hull_meV_per_atom": 25, "magnetic_order": "none"}, "notes_on_the_results": {"notes": ["Spin–orbit coupling, which is left out, takes much of HSE06's gap, so the real masses may be far from these, and even several times lighter.", "Spin–orbit coupling may invert these bands, which would make these masses false.", "The remaining notes are on the crystal's structure and ground state.", "Spin–orbit coupling takes the ground state's density of states at the Fermi level from 0.00 to 0.88 per eV per atom."]}, "run_times": {"this_property": ["r²SCAN+rVV10 single point with band energies (8 atoms, 75 k-points, bands at 28 k-points): 21 s on 4 vCPUs (Intel Xeon).", "r²SCAN+rVV10 single point with band energies, 5 runs (8 atoms, 75 k-points): from 10 s (bands at 96 k-points) to 34 s (bands at 320 k-points) on 16 vCPUs (Intel Xeon), summing to 1.8 min.", "BoltzTraP2, band interpolation and Boltzmann transport (8 atoms, 6 bands, 298 irreducible k-points): 14 s on 4 vCPUs (AMD EPYC).", "Together these used 31 vCPU-minutes."]}}